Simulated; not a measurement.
{"step": "CHOH* → HCO* + H*", "face": "Ir(111)", "about": "Part of a network of reactions for the thermal atomic layer deposition of Ir on itself. The slab was cut from the crystal at rev-vdW-DF2's lattice (a = 3.859 Å), and is 11.1 Å thick, with its lowest 67% of atoms held. In rev-vdW-DF2's tests of this slab with Cl, CO and an adatom, a finer k-mesh than the energies' moved an energy of adsorption by up to 0.02 eV (1.0%), a wider cell (where the site was the same) by 0.05 eV (2.3%), and more held layers by 0.06 eV (2.9%), where the percentages are of those energies' mean size.", "method": "Plane-wave PAW DFT in our DFT code. rev-vdW-DF2 made the structures and vibrations, from starts that learned potentials proposed, and r²SCAN+rVV10, optB88-vdW and RPBE are single points on those structures. optB88-vdW is close kin to rev-vdW-DF2, so their agreement shows little, and RPBE has no dispersion, so it binds large fragments too weakly. A star marks what is adsorbed. Each fragment is alone in its cell on a clean face, where a film that grows is crowded and rough. Energies are electronic, with no zero-point energy unless they say so. The slab is Ir96, with its lowest 64 atoms held, in a cell of 1.03 nm² by 27.5 Å, with a dipole correction. Its k-mesh is 2×2 shifted for structures and 3×3 shifted for energies, which are extrapolated from a Gaussian smearing of 0.2 eV. Each energy had a search for lower electronic states. rev-vdW-DF2's also tested for a magnet, and the other methods have spin only where it found one. Wavenumbers are with the slab held still, so by the reduced mass the stretch of a bond to one of its atoms is too low, by up to about half where that atom is much the lighter. Reactants and products are each at their lowest found, and apart, from runs that aren't among those timed here. Atoms count as bonded within 1.22 times the sum of their covalent radii plus 0.1 Å, and hollows of different stacking aren't told apart.", "search": "The learned potential PET-MAD began 18 scans and 40 guesses with the bonds half made, and refined the lowest, which it also tried at 24 other places. DFT tried 2 of the lowest paths, and a lower one may exist. Moves between sites and conformers are taken to be faster than the step. One calculator jumped between all these structures, which is the likely cause of any warning on its trajectory's energy.", "known_errors": ["Against 15 barriers of small molecules on Ru, Rh, Ir and NiAl, derived from measurements (three are those of functionals that match molecular beams, one of them RPBE), the mean absolute error was 0.41 eV (46% of the mean size) in rev-vdW-DF2, 0.50 (55%) in r²SCAN+rVV10, 0.35 (39%) in optB88-vdW and 0.16 (18%) in RPBE. On average rev-vdW-DF2 put the 7 from the gas 0.56 eV (77%) too low, the 5 splittings on the surface 0.29 eV (31%) too low and the 3 recombinations 0.28 eV (22%) too high. In rev-vdW-DF2, 29 differences between them of over 0.2 eV (0.87 on average) were 58% off, and 86% had the right sign. So rev-vdW-DF2 missed our pass mark (0.2 eV and 25%, with differences under 50% off and 85% right in sign). RPBE met it. Trends between faces are barely tested. No measured case had a halogen, a precursor or a large ligand, or was on Mo or a silicide.", "A random 162 steps were searched again on PET-MAD alone, about three times as hard and from another seed. In rev-vdW-DF2 its top was over 0.1 eV lower (about 14% of a typical barrier) in 24, and that much higher in 11. Only 10 of the lower ones were converged saddles that lead to the products, and those were at most 0.5 eV lower.", "As a test of the program alone, VASP made r²SCAN+rVV10 single points on the same structures for 1099 steps of smaller fragments without spin. Its barriers differed from our DFT code's by a mean 0.004 eV (0.6% of their mean size), and by at most 0.03."], "outcome": "The top is a saddle that was converged on DFT's forces, with a negative curvature along its mode. DFT relaxations from its two sides gave the structures before and after it. Those could stop at 0.05 eV/Å, so either may be a shelf and no true minimum.", "top_above_the_reactants_eV": {"rev-vdW-DF2": 0.39, "r²SCAN+rVV10": 0.44, "optB88-vdW": 0.4, "RPBE": 0.45, "range": "0.06 eV, 14% of their mean size (0.05 eV without RPBE)"}, "reaction_energy_eV": {"rev-vdW-DF2": -0.3, "r²SCAN+rVV10": -0.4, "optB88-vdW": -0.29, "RPBE": -0.14, "range": "0.26 eV, 92% of their mean size (0.11 eV without RPBE)", "signs": "agree"}, "rates": {"about": "By transition-state theory, at kT/h over the highest in free energy of the top and the two sides, with no tunnelling, diffusion or count of equivalent paths. Where two fragments meet, a constant is per site, and is to be multiplied by both coverages. The adsorbate's atoms vibrate harmonically on a rigid slab, with imaginary modes and those under 50 cm⁻¹ raised to that, which understates the entropy of what is loosely bound.", "°C": [200, 300, 400], "forward": {"rev-vdW-DF2_zero_point_change_to_the_top_eV": -0.19, "rev-vdW-DF2_prefactor_over_the_top_at_300_°C_per_s": "2.4e+12", "log10_rate_constant_per_s": {"rev-vdW-DF2": [10.2, 10.6, 11.0], "r²SCAN+rVV10": [9.7, 10.2, 10.6], "optB88-vdW": [10.1, 10.6, 10.9], "RPBE": [9.6, 10.1, 10.5], "range": [0.6, 0.5, 0.5], "range_without_RPBE": [0.5, 0.4, 0.4]}}, "backward": {"rev-vdW-DF2_zero_point_change_to_the_top_eV": -0.06, "rev-vdW-DF2_prefactor_over_the_top_at_300_°C_per_s": "1.1e+13", "log10_rate_constant_per_s": {"rev-vdW-DF2": [6.4, 7.6, 8.4], "r²SCAN+rVV10": [4.8, 6.2, 7.3], "optB88-vdW": [6.3, 7.5, 8.4], "RPBE": [7.4, 8.4, 9.1], "range": [2.6, 2.2, 1.8], "range_without_RPBE": [1.6, 1.4, 1.1]}}}, "in_rev-vdW-DF2": {"apart": {"CHOH*": "C to 1 Ir", "HCO*": "C to 1 Ir; O to 1 Ir", "H*": "H to 1 Ir"}, "along_the_path": {"before": {"eV_against_the_top_on_the_structures_mesh": -0.39, "parting_O3–H4_Å": 1.0, "bonded": "C to 1 Ir"}, "top": {"eV_against_the_top_on_the_structures_mesh": 0.0, "parting_O3–H4_Å": 1.4, "bonded": "C to 1 Ir; H to 1 Ir"}, "after": {"eV_against_the_top_on_the_structures_mesh": -0.23, "parting_O3–H4_Å": 2.4, "bonded": "C to 1 Ir; H to 1 Ir"}}, "at_the_top": {"bonds_to_the_slab_Å": {"C1–Ir(s)": [1.98], "H4–Ir(s)": [1.75]}, "own_bonds_Å": {"C1–H2": 1.11, "C1–O3": 1.25}, "bader_charge_e": 0.03, "bader_charges_e": {"C1": 0.72, "H2": 0.09, "O3": -1.02, "H4": 0.24}, "work_function_eV": {"clean": 5.75, "with_it": 5.63}, "d_band_centre_of_the_bonded_atoms_when_clean_eV": -2.13, "largest_move_of_a_slab_atom_Å": 0.17, "wavenumbers_cm-1": "938i 84 185 202 459 598 677 843 1078 1244 1527 2887", "structure_Å": "C1 0.00 0.00 2.14; H2 0.46 -0.79 2.76; O3 -0.54 0.94 2.76; H4 -1.01 1.77 1.73; Ir(s) 0.11 -0.19 0.17; Ir(s) -1.26 2.20 0.05"}}, "run_times": ["a search for a fragment's poses with the learned potential PET-MAD (100 atoms): 173 s on 16 vCPUs (AMD EPYC).", "a search for a step's saddles with the learned potential PET-MAD (100 atoms): 406 s on 16 vCPUs (AMD EPYC).", "rev-vdW-DF2 search for a saddle and its ends in our DFT code, with the learned potential PET-MAD choosing the steps (100 atoms): 952 s on 16 vCPUs (AMD EPYC).", "rev-vdW-DF2 relaxation of a slab in our DFT code (96 atoms): 58 s on 16 vCPUs (AMD EPYC).", "rev-vdW-DF2 single point on a slab in our DFT code, with a search for lower electronic states, 3 runs (96 to 100 atoms): 30 to 457 s each on 16 vCPUs (AMD EPYC).", "r²SCAN+rVV10 single point on a slab in our DFT code, with a search for lower electronic states, 2 runs (96 to 100 atoms): 206 to 207 s each on 16 vCPUs (AMD EPYC).", "optB88-vdW single point on a slab in our DFT code, with a search for lower electronic states, 2 runs (96 to 100 atoms): 52 to 59 s each on 16 vCPUs (AMD EPYC).", "RPBE single point on a slab in our DFT code, with a search for lower electronic states, 2 runs (96 to 100 atoms): 39 to 64 s each on 16 vCPUs (AMD EPYC).", "rev-vdW-DF2 force constants of an adsorbate by finite differences in our DFT code (100 atoms): 420 s on 16 vCPUs (AMD EPYC)."]}